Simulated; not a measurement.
{"formula": "HfTiAg", "space_group": "P4/nmm", "property": "electric field gradients and quadrupole couplings", "method": {"name": "r²SCAN", "program": "dft", "known_error": "In our tests on 74 crystals, none a known magnet or with a U, 83 quadrupole couplings lay typically 10% from the measured ones, but small ones can be far off, and in four salts with nearly degenerate d orbitals Fe's Mössbauer splittings were mostly 1.6 to 3 times too large."}, "notes": ["The gradients are for atoms at rest. Vzz is the tensor's principal value of largest size. A coupling is the size of eQVzz/h, for the isotope's tabulated quadrupole moment Q (Stone, IAEA, INDC(NDS)-0833, 2021).", "Spin–orbit coupling is left out, which can move the gradients at and beside Hf. In our tests it moved some heavy elements' by next to nothing, and Bi's in Bi₂Se₃ by over half.", "The gradients are those of the magnetic state, whose order, uneven filling of the orbitals or slight distortion can give a site a gradient or an asymmetry that the structure's symmetry forbids. Where it makes a site's atoms differ, the largest is given. An NQR line leaves out the hyperfine field of that order, which would split it."], "caution": "Some of these results are doubtful; see the notes after them.", "structure": {"origin_choice": 2, "cell": {"a": 3.471, "c": 9.31}, "sites": [["Hf", "2c", 0.25, 0.25, 0.2506], ["Ti", "2c", 0.25, 0.25, 0.9342], ["Ag", "2c", 0.25, 0.25, 0.5806]], "relaxed_in": "r²SCAN", "starting_structure": "a calculated one from the Alexandria database"}, "values": {"sites": {"Hf": {"Vzz_1e21_V_per_m2": 1.28, "asymmetry": 0.24, "isotope": "177Hf", "quadrupole_coupling_size_MHz": 104, "highest_NQR_line_MHz": 22.3}, "Ti": {"Vzz_1e21_V_per_m2": 3.46, "asymmetry": 0.03, "Vzz_axis": "along c (towards a neighbouring Hf)", "isotope": "49Ti", "quadrupole_coupling_size_MHz": 20.7, "highest_NQR_line_MHz": 4.43}, "Ag": {"Vzz_1e21_V_per_m2": -4.73, "asymmetry": 0.01}}}, "ground_state": {"method": "r²SCAN", "program": "dft", "energy_above_hull_meV_per_atom": 30, "magnetic_order": "antiferromagnetic", "kind_of_order_is_decided_in_this_method": false}, "notes_on_the_results": {"notes": ["At Hf and Ag, a coarser mesh of k-points may change the gradient by up to a quarter, or by 0.04 × 10²¹ V/m² where it is small.", "The remaining notes are on the crystal's structure and ground state.", "The magnetic order is undecided, since the lowest states are too close to rank with confidence. Only some starts reach its moments, and DFT often gives such a metal moments that the real one lacks, so this one's may not be real.", "In its magnetic order, a distortion strains the crystal by up to 0.5% and shifts atoms by up to 0.02 Å, which is averaged out in the structure that is given."]}, "run_times": {"this_property": ["r²SCAN single point with electric field gradients, 2 runs (12 atoms, spin-polarised): 53 s (400 k-points) and 56 s (810 k-points) on 16 vCPUs (AMD EPYC)."]}}